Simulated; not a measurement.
{"formula": "BaC2", "space_group": "I4/mmm", "property": "relaxed structure and ground state", "method": {"name": "rVV10", "program": "VASP 6.6.1", "in_general": "The crystal is relaxed with density functional theory in VASP, a plane-wave PAW code, using rVV10, a nonlocal van der Waals functional, with spin. DFT starts from a learned potential's guess (PET-MAD or PET-OMat) where that lies near the starting structure, and from the starting structure too where the guess goes far. A few collinear magnetic orders are tried wherever a moment survives, and the relaxation keeps the starting symmetry unless such an order lowers it. All this is at 0 K, for perfectly ordered crystals, without zero-point energy, spin–orbit coupling or a Hubbard U. VASP gives the energies, forces and stresses, and our own optimiser moves the atoms and the cell, with the stress corrected for the finite cutoff."}, "values": {"volume_Å3_per_atom": 23.02, "density_g_per_cm3": 3.88, "formation_energy_eV_per_atom": -0.04, "band_gap_eV": 1.5, "least_direct_gap_eV": 2.2, "magnetic_order": "none"}, "structure": {"cell": {"a": 4.371, "c": 7.231}, "sites": [["Ba", "2a", 0, 0, 0], ["C", "4e", 0, 0, 0.4128]], "relaxed_in": "rVV10", "starting_structure": "a calculated one from the Materials Project", "before_relaxation": {"space_group": "I4/mmm", "cell": {"a": 4.407, "c": 7.269}, "sites": [["Ba", "2a", 0, 0, 0], ["C", "4e", 0, 0, 0.413]]}}, "notes_on_the_results": {"notes": ["Relaxed BaC₂: space group I4/mmm, 3 atoms in the primitive cell, 23.02 Å³ per atom, 3.88 g/cm³", "Neighbours: Ba has 10 C (2 at 2.98 and 8 at 3.15 Å). C has 1 C at 1.26 Å and 5 Ba (1 at 2.98 and 4 at 3.15 Å).", "Formation energy: −0.040 eV per atom, from bcc Ba (space group Im-3m) and graphite (space group P6_3/mmc).", "Magnetism: no moments survive from a start with parallel spins.", "Band gap (rVV10): 1.50 eV, indirect, from a point near k = (0.33, 0, 0.58) to the zone-boundary point k = (0.5, 0.5, 0). The least direct gap is 2.20 eV, at a point near k = (0.5, 0.5, 0.08). Here k is in the reciprocal axes of the conventional cell."]}, "run_times": {"this_calculation": ["VASP, rVV10 single point, 2 runs (3 atoms): 16 s (75 k-points, spin-polarised, light settings) and 2.9 min (7×7×7 k-mesh) on 16 vCPUs (AMD EPYC).", "The learned potential PET-OMat, finite-difference Hessian to precondition DFT's relaxation (3 atoms): 13 s on 4 vCPUs (AMD EPYC).", "VASP, rVV10 relaxation (3 atoms, 75 k-points, 4 steps): 37 s on 16 vCPUs (Intel Xeon).", "VASP, rVV10 single point with band energies (3 atoms, 128 k-points, bands at 136 k-points): 32 s on 16 vCPUs (AMD EPYC).", "Together these used 70 vCPU-minutes."]}}